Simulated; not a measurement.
{"formula": "Dy2O2(SO4)", "space_group": "C2/c", "property": "large polarons", "method": {"name": "r²SCAN, by Fröhlich's model and Feynman's solution of it, from the band masses, the Born charges and the vibrations at Γ", "program": "our DFT code", "known_error": "In our tests on six simple semiconductors and halides, the electrons' coupling lay within 20% of the value that follows from measurements in five (listed by Devreese, arXiv:cond-mat/0004497) and was half of it in CuCl (whose measured phonon we took from memory), and holes, edges of d or f bands and compounds of Pb, Bi or Po weren't tested; none of those tests used our PAW files with 4f in the core."}, "notes": ["With 4f held in the core, the band edges are those of the other electrons, and the real crystal may have a 4f level between them.", "Masses are in electron masses, at the polar phonons' energy from each band edge, and α is the Fröhlich coupling. The model leaves out short-range forces, which can trap a carrier whatever its α.", "Here k is in the reciprocal vectors of the cell that is given.", "The remaining notes are on the crystal's structure and ground state.", "Dy is calculated as trivalent, with its 4f electrons held in the core, so their moment and levels are left out. Its PAW file is pslibrary's, regenerated with an added f projector that was set by agreement with VASP.", "The gap in r²SCAN is usually too narrow, but the 4f levels that are left out, above all Pr's and Tb's, can really lie inside a wide gap, and make the real one narrower still."], "caution": "Some of these results are doubtful; see the notes after them.", "structure": {"cell": {"a": 13.353, "b": 4.142, "c": 7.99, "beta": 107.94}, "sites": [["Dy", "8f", 0.1713, 0.0094, 0.0846], ["S", "4e", 0, 0.4449, 0.25], ["O", "8f", 0.0004, 0.2321, 0.4002], ["O", "8f", 0.0951, 0.3545, 0.7982], ["O", "8f", 0.2452, 0.481, 0.6229]], "relaxed_in": "r²SCAN", "starting_structure": "a calculated one from the Open Quantum Materials Database"}, "values": {"electron_frohlich_coupling": 3.54, "electron_polaron_binding_meV": 209, "electron_polaron_mass_m_e": 2.6, "hole_frohlich_coupling": 6.31, "hole_polaron_binding_meV": null, "hole_polaron_mass_m_e": null, "mean_longitudinal_polar_phonon_meV": 56}, "ground_state": {"method": "r²SCAN", "program": "our DFT code", "energy_above_hull_meV_per_atom": 0, "magnetic_order_without_4f_moments": "none"}, "notes_on_the_results": {"notes": ["ε∞ is 3.54 and ε₀ is 12.8, and 1/ε∞ − 1/ε₀, as a mean over directions, is 0.204. The longitudinal polar modes that screen most lie between 22 and 145 meV. One mean stands for them only roughly.", "Electrons, at Γ: the conductivity mass is 1.0, and α uses ⟨√m⟩² = 1.1. Summed over the polar modes, α is 3.54, and with a mean phonon of 56 meV the length √(ħ/2mω) is 7.8 Å. The polaron is bound by 209 meV, and its mass is 2.6. With the band's anisotropy, the coupling is taken to add to the polaron's mass as α = 3.90 would in a round band. By direction and band, the masses run from about 0.69 to 2.6 or more, so one mass stands for them only roughly.", "Holes, at a point near k = (0.91, 0.27, −0.4): the conductivity mass is 2.5, and α uses ⟨√m⟩² = 3.6. Summed over the polar modes, α is 6.31, and with a mean phonon of 56 meV the length √(ħ/2mω) is 4.3 Å. The polaron is bound by 400 meV, and its mass is 130. With the band's anisotropy, the coupling is taken to add to the polaron's mass as α = 8.71 would in a round band. By direction and band, the masses run from about 1.1 to 26 or more, so one mass stands for them only roughly. The polaron's binding and mass count as no value, since so strongly coupled a carrier may well trap itself and hop, which a large polaron's model doesn't describe. Another valley at a point near k = (0.01, 0, 0), 0.10 eV further from the gap, is left out."]}, "run_times": {"this_property": ["Our DFT code, r²SCAN DFPT Γ-point phonons, permittivity and Born charges with their ground state (18 atoms, 60 k-points): 71 s on one H100 GPU.", "Our DFT code, r²SCAN single point with band energies, 2 runs (18 atoms, 60 k-points): 11 s (bands at 105 k-points) and 18 s (bands at 392 k-points) on 16 vCPUs (AMD EPYC).", "Our DFT code, r²SCAN single point with band energies, 3 runs (18 atoms, 60 k-points): from 10 s (bands at 1 k-point) to 12 s (bands at 20 k-points) on 4 vCPUs (AMD EPYC), summing to 33 s.", "Together these used 9.9 vCPU-minutes and 71 s of an H100."]}}